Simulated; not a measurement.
{"formula": "Na2O", "space_group": "Fm-3m", "property": "relaxed structure and ground state", "method": {"name": "PBE", "program": "VASP 6.6.1", "in_general": "The crystal is relaxed with density functional theory in VASP, a plane-wave PAW code, using PBE, a GGA functional, with spin. DFT starts from a learned potential's guess (PET-MAD or PET-OMat) where that lies near the starting structure, and from the starting structure too where the guess goes far. A few collinear magnetic orders are tried wherever a moment survives, and the relaxation keeps the starting symmetry unless such an order lowers it. All this is at 0 K, for perfectly ordered crystals, without zero-point energy, spin–orbit coupling, a Hubbard U or long-range dispersion forces. VASP gives the energies, forces and stresses, and our own optimiser moves the atoms and the cell, with the stress corrected for the finite cutoff."}, "structure": {"cell": {"a": 5.596}, "sites": [["Na", "8c", 0.25, 0.25, 0.25], ["O", "4a", 0, 0, 0]], "relaxed_in": "PBE", "starting_structure": "a measured one from the Crystallography Open Database", "before_relaxation": {"space_group": "Fm-3m", "cell": {"a": 5.55}, "sites": [["Na", "8c", 0.25, 0.25, 0.25], ["O", "4a", 0, 0, 0]]}}, "values": {"volume_Å3_per_atom": 14.6, "density_g_per_cm3": 2.35, "formation_energy_eV_per_atom": -1.2, "band_gap_eV": 1.88, "least_direct_gap_eV": 1.88, "magnetic_order": "none"}, "measured": ["Measured at an unlisted temperature: a = 5.550 Å (Zintl et al., Zeitschrift für Elektrochemie und angewandte physikalische Chemie 40, 588, 1934; COD 1010876). Cells that old were often given in kX units, and so may be 0.2% too short. The relaxed volume is 2.5% larger."], "notes_on_the_results": {"notes": ["Relaxed Na₂O: space group Fm-3m, 3 atoms in the primitive cell, 14.60 Å³ per atom, 2.35 g/cm³", "Neighbours: Na has 4 O at 2.42 Å [NaO₄ tetrahedron]. O has 8 Na at 2.42 Å [ONa₈ cube]. The shortest Na–Na distance is 2.80 Å.", "Formation energy: −1.200 eV per atom, from bcc Na (space group Im-3m) and O₂ molecules.", "Magnetism: no moments survive from a start with parallel spins.", "Band gap (PBE): 1.88 eV, direct, at Γ. The valence bands are as high at a point near k = (0.21, 0.21, 0.03), to within 0.01 eV. Here k is in the reciprocal axes of the conventional cell."]}, "run_times": {"this_calculation": ["VASP, PBE single point, 2 runs (3 atoms): 6 s (5×5×5 k-mesh, spin-polarised, light settings) and 8 s (432 k-points) on 16 vCPUs.", "The learned potential PET-OMat, finite-difference Hessian to precondition DFT's relaxation (3 atoms): 12 s on 4 vCPUs (AMD EPYC).", "VASP, PBE relaxation (3 atoms, 5×5×5 k-mesh, 2 steps): 9 s on 16 vCPUs (Intel Xeon).", "VASP, PBE single point with band energies (3 atoms, 6×6×6 k-mesh, bands at 78 k-points): 10 s on 16 vCPUs (Intel Xeon).", "Together these used 9.6 vCPU-minutes."]}}